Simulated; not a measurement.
{"formula": "Na3Am2(BO3)3", "space_group": "Amm2", "property": "orbital make-up of the electronic states", "method": {"name": "r²SCAN, with Löwdin's projections of the states", "program": "our DFT code", "known_error": "In our tests on 61 crystals, our DFT code and VASP agreed within 0.05 eV on a centre and 1 point on a share nine times in ten, but another choice of orbitals often changes a share by 10 to 60% of itself, and typically moves a centre by 0.1 eV, or by 0.3 for an early metal's d and 0.7 for a metal's p."}, "notes": ["Our DFT code projects the states on free atoms' orbitals, made orthogonal by Löwdin's method, and our own script averages over energy, so counts and shares are approximate.", "A shell's centre is the mean energy of the middle 80% of its filled states, over all its element's atoms, and its marks are the means around their 10% and 90% points. Its count includes its share of the bonds, so a formally empty shell has one too.", "What a shell has below the lowest energy that is counted, as in the 2s bands of N, O and F, is left out, so its count can be short.", "Energies are from the valence-band top, and states are counted down to −12 eV. A shell may have gaps between its marks, so its centre is a mean and needn't be a level. Weight in a distant band can pull a mark far out, and the centre too.", "In reality the 5f states of Am are much changed by spin–orbit coupling and by correlation, which are left out, so their figures are only a rough guide.", "The shares of the highest filled and the lowest empty state are means over any states that are degenerate with them. Those within 0.3 eV can differ, since a flatter band nearby can outweigh that state.", "The rest of the states lies in shells that aren't named, such as most elements' outer s, or in no orbital, as between the atoms. Most metals' empty p shells aren't projected on, so their neighbours' counts and shares take in part of that weight.", "The d shell of Am is wide enough to take in part of the neighbours' states, so its weight in the filled states can be too high.", "The remaining notes are on the crystal's structure and ground state.", "Nearly all the compounds of Am from which the hull is built are copies of like elements' compounds, so a missing competing phase is likelier than usual.", "A partly filled 5f shell has several states in r²SCAN, and a calculation can end in one that is up to 0.1 eV per atom above the lowest, with another gap and another ranking of the magnetic orders. In our tests against measurement, r²SCAN bound trivalent americium too weakly, by about 0.8 eV for each Am atom, and tetravalent by 0.4. So it can make americium divalent where it really isn't.", "The ground state's moments on americium are the spins alone, without the orbital moments that spin–orbit coupling brings. In trivalent americium, the usual kind, the orbital moment cancels the spin, so americium may really have no moment.", "r²SCAN puts the filled 5f levels of americium too high and the empty ones too low, so the real gap may be much wider than r²SCAN's, as it was by 1.5 to 2 eV in our tests of three dioxides.", "The ground state's two gaps alone don't show whether spin–orbit coupling has inverted the bands.", "With spin–orbit coupling a gap in r²SCAN is usually too narrow, unless the bands are inverted, so it needn't be nearer the real one than the gap without.", "r²SCAN can choose the wrong magnetic order, or give one to a crystal that really has none."], "values": {"filled_shells": {"Am 6d": {"electrons_per_atom": 1.1, "centre_eV": -5.05, "lower_mark_eV": -7.4, "upper_mark_eV": -2.7}, "Am 5f": {"electrons_per_atom": 6.2, "centre_eV": -0.76, "lower_mark_eV": -2.5, "upper_mark_eV": -0.2}, "B 2p": {"electrons_per_atom": 1.1, "centre_eV": -6.16, "lower_mark_eV": -6.9, "upper_mark_eV": -5.1}, "O 2p": {"electrons_per_atom": 4.9, "centre_eV": -4.45, "lower_mark_eV": -7.1, "upper_mark_eV": -2.7}}, "shares_within_0.3_eV_of_the_valence_band_top_percent": {"Am 5f": 88, "O 2p": 9, "Am 6d": 1, "the rest": 1}, "shares_within_0.3_eV_of_the_conduction_band_bottom_percent": {"Am 5f": 89, "O 2p": 8, "Am 6d": 1, "B 2p": 1, "the rest": 2}, "shares_of_the_highest_filled_state_percent": {"Am 5f": 82, "O 2p": 15, "Am 6d": 2, "the rest": 1}, "shares_of_the_lowest_empty_state_percent": {"Am 5f": 92, "O 2p": 4, "B 2p": 1, "the rest": 2}}, "structure": {"cell": {"a": 5.081, "b": 11.242, "c": 7.08}, "sites": [["Na", "2a", 0, 0, 0], ["Na", "2a", 0, 0, 0.4215], ["Na", "2b", 0.5, 0, 0.6747], ["Am", "4e", 0.5, 0.2147, 0.3065], ["B", "2b", 0.5, 0, 0.0855], ["B", "4d", 0, 0.2186, 0.6288], ["O", "2b", 0.5, 0, 0.2811], ["O", "4d", 0, 0.1708, 0.2107], ["O", "4e", 0.5, 0.1052, 0.9887], ["O", "8f", 0.2361, 0.1614, 0.595]], "relaxed_in": "r²SCAN", "starting_structure": "a guess, made by putting other elements into another crystal's structure, with its cell estimated from like compounds, by learned potentials and a fit to DFT's volumes"}, "ground_state": {"method": "r²SCAN", "program": "our DFT code", "energy_above_hull_meV_per_atom": 14, "magnetic_order": "antiferromagnetic"}, "run_times": {"this_property": ["Our DFT code, r²SCAN single point with density of states (17 atoms, 150 k-points, 1,100-point k-mesh for the density of states, spin-polarised): 98 s on 16 vCPUs (AMD EPYC)."]}}